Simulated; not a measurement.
{"formula": "YIr2B2", "space_group": "Fddd", "property": "surface energy and work function", "of": {"face": "(0 0 1)", "terminations": ["YB2, with 2 Ir at 1.35 Å beneath it as cut", "2 Ir, with YB2 at 1.35 Å beneath it as cut"]}, "method": {"name": "r²SCAN on a slab", "program": "dft", "known_error": "In our r²SCAN tests, work functions were 0.2 eV too low on average and up to 0.7 (37 faces of 16 crystals), and five elements' mean surface energies within 21% of measurement; compounds' are untested."}, "notes": ["The surface stress is rough: in our test on one face of a metal, it went from 0.8 to 1.9 N/m with the mesh and the thickness.", "The cut breaks 14.8 Ir–B (2.06 to 2.17 Å), 14.8 Y–B (3.13 Å), 14.8 Y–Ir (3.04 to 3.22 Å) and 3.7 Ir–Ir (2.76 Å) bonds per nm², for the two new faces together.", "The slab's two sides differ, so its energy and stress are their means, and any pair of numbers is in the order of the terminations.", "The slab is bare and stoichiometric. A learned potential (PET-OMat) chose its cut and starting positions, from which r²SCAN relaxed it, with its middle held. A reconstruction may have been missed, and no other thickness was tried.", "The values leave out spin–orbit coupling."], "caution": "Some of these results are doubtful; see the notes after them.", "values": {"mean_surface_energy_J_per_m2": 2.16, "work_function_eV": [3.44, 4.34], "mean_tensile_surface_stress_averaged_over_directions_N_per_m": 3.0, "outer_atoms_move_out_from_slab_middle_A": [{"Y": -0.42, "B": -0.57}, {"Ir": -0.09}]}, "structure": {"origin_choice": 2, "cell": {"a": 5.825, "b": 9.28, "c": 10.778}, "sites": [["Y", "8a", 0.125, 0.125, 0.125], ["Ir", "16g", 0.125, 0.125, 0.497], ["B", "16f", 0.125, 0.4442, 0.125]], "relaxed_in": "r²SCAN", "starting_structure": "a measured one from the Crystallography Open Database", "slab": {"atoms": 30, "thickness_A": 16.2, "surface_cell": {"a": 5.48, "b": 5.48, "gamma": 115.8}}}, "ground_state": {"method": "r²SCAN", "program": "dft", "energy_above_hull_meV_per_atom": 0, "magnetic_order": "none"}, "notes_on_the_results": {"notes": ["Relaxing forms new B–B bonds of 1.78 Å.", "Another cut of this face, which the learned potential puts about as low or lower, wasn't calculated to the end or failed a check."]}, "run_times": {"this_property": ["The learned potential PET-OMat, first guess at the structure, which DFT may not use (10 atoms): 9 s on 4 vCPUs (AMD EPYC).", "The learned potential PET-OMat, screening and relaxations of candidate slabs, 3 runs (at most 112 atoms): from 48 s (1 face) to 4.5 min (13 faces) on 16 vCPUs (AMD EPYC), summing to 6.2 min.", "r²SCAN relaxation in a fixed cell, 4 runs (cell with vacuum): from 43 s (30 atoms, 42 k-points, 6 steps) to 2.2 min (60 atoms, 28 k-points, 9 steps) on 16 vCPUs (AMD EPYC), summing to 4.9 min.", "r²SCAN single point, 8 runs: from 18 s (10 atoms, 1,300 k-points) to 1.8 min (60 atoms, 60 k-points, cell with vacuum) on 16 vCPUs (AMD EPYC), summing to 6.1 min.", "Together these used 4.6 vCPU-hours.", "These runs were for 4 cuts of its faces together."]}}